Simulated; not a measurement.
{"formula": "LaCeSe3", "space_group": "Pnma", "property": "electric field gradients and quadrupole couplings", "method": {"name": "r²SCAN+rVV10", "program": "dft", "known_error": "In our tests on 74 crystals, none a known magnet or with a U, 83 quadrupole couplings lay typically 10% from the measured ones, but small ones can be far off, and in four salts with nearly degenerate d orbitals Fe's Mössbauer splittings were mostly 1.6 to 3 times too large."}, "notes": ["The gradients are for atoms at rest. Vzz is the tensor's principal value of largest size. A coupling is the size of eQVzz/h, for the isotope's tabulated quadrupole moment Q (Stone, IAEA, INDC(NDS)-0833, 2021). A site's number counts its element's sites in the structure's order.", "Spin–orbit coupling is left out, which can move the gradients at and beside Ce. In our tests it moved some heavy elements' by next to nothing, and Bi's in Bi₂Se₃ by over half.", "The gradients are those of the magnetic state, whose order, uneven filling of the orbitals or slight distortion can give a site a gradient or an asymmetry that the structure's symmetry forbids. Where it makes a site's atoms differ, the largest is given. An NQR line leaves out the hyperfine field of that order, which would split it.", "The remaining notes are on the crystal's structure and ground state.", "r²SCAN leaves the 4f electron of trivalent Ce at the Fermi level, which can make an insulator a metal. A partly filled 4f shell has several states in r²SCAN, and a calculation can end in one that is up to 0.1 eV per atom above the lowest.", "Beside the open 4f shell of trivalent Ce, Eu or Yb, the gap in r²SCAN+rVV10 usually opens at the 4f levels, and was 4 to 8 times too narrow in our tests on five oxides.", "r²SCAN+rVV10 can choose the wrong magnetic order, or give one to a crystal that really has none."], "caution": "The crystal's structure or ground state is in some doubt; see the notes after the results.", "structure": {"cell": {"a": 7.885, "b": 4.268, "c": 16.363}, "sites": [["La", "4c", 0.1376, 0.25, 0.204], ["Ce", "4c", 0.267, 0.25, 0.9572], ["Se", "4c", 0.0078, 0.25, 0.3919], ["Se", "4c", 0.1507, 0.25, 0.7811], ["Se", "4c", 0.3736, 0.25, 0.566]], "relaxed_in": "r²SCAN+rVV10", "starting_structure": "a calculated one from the Alexandria database"}, "values": {"sites": {"La": {"Vzz_1e21_V_per_m2": -6.94, "asymmetry": 0.31, "Vzz_axis": "along b", "isotope": "139La", "quadrupole_coupling_size_MHz": 34.6, "highest_NQR_line_MHz": 7.33}, "Ce": {"Vzz_1e21_V_per_m2": null}, "Se1": {"Vzz_1e21_V_per_m2": -7.2, "asymmetry": 0.2}, "Se2": {"Vzz_1e21_V_per_m2": 6.24, "asymmetry": 0.79}, "Se3": {"Vzz_1e21_V_per_m2": -4.71, "asymmetry": 0.71}}}, "ground_state": {"method": "r²SCAN+rVV10", "program": "dft", "energy_above_hull_meV_per_atom": 0, "magnetic_order": "antiferromagnetic", "kind_of_order_is_decided_in_this_method": false}, "notes_on_the_results": {"notes": ["In 10²¹ V/m², Vzz comes out as −3.9 (asymmetry 0.53) at Ce. That isn't given as a value, since the f shell may be partly filled, and this calculation can't be relied on for which of its orbitals are filled.", "The remaining notes are on the crystal's structure and ground state.", "The magnetic order is undecided, since the lowest states are too close to rank with confidence."]}, "run_times": {"this_property": ["r²SCAN+rVV10 single point with electric field gradients, 2 runs (40 atoms, spin-polarised): 12 min (48 k-points) and 20 min (100 k-points) on 16 vCPUs (Intel Xeon)."]}}